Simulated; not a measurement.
{"material": "amorphous Ti₀.₅Y₀.₅O₁.₂₇N₀.₃₂ on 4H-SiC", "family": "amorphous insulators on GaN and silicon carbide", "design": {"channel": "4H-SiC", "host": "Y", "guest": "Ti", "share": 0.5, "nitrogen": 0.2}, "what": "band alignment of amorphous Ti₀.₅Y₀.₅O₁.₂₇N₀.₃₂ on 4H-SiC(0001)", "method": "The line-up is the mean of 10 stacks in r²SCAN, and the insulator's edges are the median of 6 vibrating cells in dielectric-dependent PBE0. All were quenched with the learned potential PET-MAD. The channel's edges are HSE06's, with spin–orbit coupling. The code is our DFT code, but for the channel's lattice and spin–orbit shift and the permittivity, which are VASP's. The interfaces are abrupt, with no interlayer. A stack has a gap if r²SCAN gives it over 0.3 eV at its one k-point. The others are averaged in, and the barriers are unsound if they are the majority. The optical permittivity is from r²SCAN in VASP.", "check_against_measurements": {"summary": "Barriers for holes were compared with 18 photoemission values from three groups, mostly of simple oxides on GaN. A change of insulator within one group's values was 0.63 eV off, against 1.03 eV for predicting no change, but among the metal oxides alone it was hardly better than predicting no change. Barriers for electrons failed the same check (1.6 eV off, no better than no change), and oxynitrides, the interface's own dipole and the other properties are unchecked.", "properties": {"barrier for holes": {"bar": "missed, with an error in a change of 0.63 eV, where 0.5 was allowed and predicting no change gives 1.03", "least_change_taken_as_resolved": "0.65 eV"}}, "failed": {"barrier for electrons": "an error in a change of 1.63 eV, against a bar of 0.50 and 1.60 for predicting no change"}}, "known_limit": "Against 12 measured cases on GaN and SiC, ten of this method's conduction edges were within about 0.8 eV, as often high as low. MgO's was about 3 eV too low, and that of an oxide of Al and Ti 1.5 eV too high. So a change in the barrier for electrons between insulators was no better than predicting none.", "caveats": ["By our own rule, a cell is partly crystallised if its cations' strongest Bragg peak is over half a perfect crystal's. Glassy ones have 0.15 to 0.4 of it, and some lie between.", "The hybrid's gaps of these glasses can miss those of real films by about 2 eV either way. Silica's is 9.9 eV against a measured 8.9 (Afanas'ev and Stesmans, 2000), and MgO's barriers on GaN are 2.3 eV for holes and 0.1 for electrons, against a measured 1.2 and 2.8 (Supardan and colleagues, 2019)."], "percent_of_stacks_with_a_gap": 100.0, "channel_gap_ev": 3.137, "values": {"electron_barrier_ev": -0.381, "hole_barrier_ev": 1.49, "insulator_gap_ev": 4.246, "density_g_cm3": 4.466, "optical_permittivity": 4.835}, "standard_errors_of_sampling": {"electron_barrier_ev": 0.11, "hole_barrier_ev": 0.089, "insulator_gap_ev": 0.097, "density_g_cm3": 0.047, "optical_permittivity": 0.069}, "partly_crystallised_but_counted_with_the_rest": {"stacks": "1 of 10", "cells_of_the_glass": "0 of 6"}, "definitions": "The barrier for holes is the channel's valence edge less the insulator's, and that for electrons is the insulator's conduction edge less the channel's. By our own rule, the glass's valence edge passes over one filled level for every 20 anions, which in oxides usually puts it 0.2 to 0.7 eV under the highest, and with nitrogen can put it further. Its conduction edge passes over up to as many empty levels that are spread over fewer than ten atoms.", "run_times": ["r²SCAN and HSE06 on the channel's crystal in our DFT code (8 atoms): 8 s on 16 vCPUs (Intel Xeon).", "melt, quench and vibrations of the glass with PET-MAD, 6 runs (104 atoms): 1,486 to 3,245 s each on 4 vCPUs (AMD EPYC).", "r²SCAN relaxation of the glass in our DFT code, 6 runs (104 atoms): 222 to 560 s each on 16 vCPUs (AMD EPYC).", "levels of the glass in our DFT code, once with HSE06 and twice with dielectric-dependent PBE0, 6 runs (104 atoms): 264 to 636 s each on 16 vCPUs (AMD EPYC, Intel Xeon).", "melt and quench of the insulator on the channel with PET-MAD, 10 runs (277 atoms): 1,412 to 1,787 s each on 16 vCPUs (AMD EPYC).", "r²SCAN relaxation of the stack in our DFT code, 10 runs (373 atoms): 237 to 452 s each on 16 vCPUs (AMD EPYC, Intel Xeon)."]}